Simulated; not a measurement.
{"formula": "VW2Si6", "space_group": "C222", "property": "optical response and colour of a metal", "method": {"name": "r²SCAN", "program": "dft", "known_error": "In our tests on 21 metals, its reflectance near 633 nm missed the measured one by 4 percentage points in the median, but by 19 to 28 in copper, TiN and AuAl₂, and in an earlier test by 38 in VN."}, "notes": ["The spectrum is that of independent particles, without local fields or spin–orbit coupling. The free electrons' damping isn't calculated, but taken as 0.1 eV. The transitions between bands are smeared by 0.1 eV, and their lifetimes, which would smooth peaks and dips, are left out.", "A reflectance is a flat surface's at normal incidence, and the colour is that of its mirror reflection in daylight. They and ε are means over polarisations. The film is free-standing and has that mean ε, and the sunlight is AM1.5G. The sphere is far smaller than the wavelength, and a value for a range is a mean over photon energy.", "The lowest plasmon is taken as the first energy at which ε₁ rises through zero with an ε₂ under 2, or under 5 if that zero is sharp. The strongest peak of energy loss can lie far higher."], "values": {"unscreened_plasma_energy_of_free_electrons_eV": 2.8, "least_unscreened_plasma_energy_over_polarisations_eV": 1.92, "polarisation_of_plasmon_and_onset": "along c", "lowest_plasmon_eV": 0.91, "interband_onset_eV": null, "width_of_clear_window_above_plasmon_eV": 0.0, "reflectance_percent": {"450 nm": 47, "550 nm": 52, "633 nm": 54, "650 nm": 54}, "permittivity_at_633_nm": {"ε1": 24, "ε2": 27}, "interband_ε2": {"0.5 eV": 25, "0.75 eV": 10, "1 eV": 4.9, "1.25 eV": 3.8, "1.5 eV": 11, "2 eV": 27, "3 eV": 18, "5 eV": 25}, "colour_CIELAB": {"L*": 77, "a*": 1, "b*": 4, "C*": 5}, "sunlight_absorbed_by_an_opaque_piece_percent": 51, "daylight_through_a_10_nm_film_percent": 17, "width_of_hyperbolic_range_eV": 0.16, "absorption_of_a_small_sphere_in_water_um2_per_um3": {"400 to 700 nm": 7.4, "700 to 1350 nm": 1.6}, "mean_interband_ε2_from_800_to_2500_nm": 8.9}, "structure": {"cell": {"a": 4.58, "b": 7.963, "c": 6.454}, "sites": [["V", "2a", 0, 0, 0], ["W", "4k", 0.25, 0.25, 0.6659], ["Si", "4g", 0, 0.3397, 0], ["Si", "8l", 0.2475, 0.4199, 0.328]], "relaxed_in": "r²SCAN", "starting_structure": "a calculated one from the Alexandria database"}, "ground_state": {"method": "r²SCAN", "program": "dft", "energy_above_hull_meV_per_atom": 32, "magnetic_order": "none"}, "notes_on_the_results": {"notes": ["The free electrons' plasma energy is 2.80 eV (1.9 along a, 1.9 along b and 4.0 along c). The plasmon is given for light polarised along c, where the crystal conducts best. With the transitions between bands, the lowest plasmon lies at 0.91 eV, where that polarisation's ε₁ rises through zero and ε₂, with the free electrons' part, is 4.5. With such a loss a zero counts only if its width is under a fifth of its energy, and this one's width is 0.14 eV, which depends on the assumed damping. By axis, the lowest plasmons are: none under 8 eV (a zero at 0.27 eV is too damped) along a, none under 8 eV (a zero at 0.27 eV is too damped) along b and 0.91 eV along c.", "Up to 8 eV, the mean ε₂ of the transitions between bands has local peaks of 26 at 0.4 eV, 27 at 2.1 eV and 25 at 5.1 eV. For light polarised along c, the ε₂ of the transitions between bands is already over 1 at 0.3 eV, the lowest energy that is looked at, so no onset is given. It is over 1 at the plasmon, so no clear window, in which it would stay under 1, opens there.", "At 633 nm, depending on the polarisation, it reflects 56% along a, 55% along b and 52% along c, a contrast of 4 points.", "Between 0.5 and 5 eV, a small sphere of it in water absorbs with its most prominent peak at 0.87 eV, where its cross-section for each volume is 7.4 μm² per μm³ and ε is −2.8 + 5.0i for the polarisation that absorbs most. By 5 eV that cross-section has risen further, to 19. The sphere's plasmon needs ε₁ near −3.5 and a small ε₂.", "From 0.67 eV to 0.83 eV the crystal is hyperbolic: ε₁ is negative for one polarisation and positive for another, and in both larger in size than ε₂. The loss matters least at 0.80 eV, where ε is 17 + 14i along a, 18 + 13i along b and −8.7 + 6.2i along c. Its lower end is set by the positive ε₁, and just beyond it ε is 16 + 16i along b. Its upper end is set by the negative ε₁, and just beyond it ε is −5.2 + 5.5i along c."]}, "run_times": {"this_property": ["r²SCAN single point with independent-particle optics (9 atoms, 480 k-points, 240-point k-mesh for the optics, 86 bands, k·p interpolation between the k-points): 75 s on 4 vCPUs (AMD EPYC)."]}}